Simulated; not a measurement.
{"step": "BBr2* → BBr* + Br*", "face": "Mo(110)", "about": "Part of a network of reactions for the thermal atomic layer deposition of Mo on itself. The slab was cut from the crystal at rev-vdW-DF2's lattice (a = 3.149 Å), and is 6.7 Å thick, with its lowest 50% of atoms held. In rev-vdW-DF2's tests of this slab with Cl, CO and an adatom, a finer k-mesh than the energies' moved an energy of adsorption by up to 0.03 eV (1.5%), a wider cell (where the site was the same) by 0.02 eV (0.8%), and more held layers by 0.02 eV (0.9%), where the percentages are of those energies' mean size. ", "method": "Plane-wave PAW DFT in our DFT code. rev-vdW-DF2 made the structures and vibrations, from starts that learned potentials proposed, and r²SCAN+rVV10, optB88-vdW and RPBE are single points on those structures. optB88-vdW is close kin to rev-vdW-DF2, so their agreement shows little, and RPBE has no dispersion, so it binds large fragments too weakly. A star marks what is adsorbed. Each fragment is alone in its cell on a clean face, where a film that grows is crowded and rough. Energies are electronic, with no zero-point energy unless they say so. The slab is Mo64, with its lowest 32 atoms held, in a cell of 1.12 nm² by 22.5 Å, with a dipole correction. Its k-mesh is 2×2 shifted for structures and 3×3 for energies, which are extrapolated from a Gaussian smearing of 0.2 eV. Each energy had a search for lower electronic states. rev-vdW-DF2's also tested for a magnet, and the other methods have spin only where it found one. Wavenumbers are with the slab held still, so by the reduced mass the stretch of a bond to one of its atoms is too low, by up to about half where that atom is much the lighter. Reactants and products are each at their lowest found, and apart, from runs that aren't among those timed here. Atoms count as bonded within 1.22 times the sum of their covalent radii plus 0.1 Å, and hollows of different stacking aren't told apart.", "search": "The learned potential PET-MAD began 18 scans and 40 guesses with the bonds half made, and refined the lowest, which it also tried at 24 other places. Another learned potential climbed from 32 copies of the lowest tops. DFT tried 1 of the lowest paths, and a lower one may exist. Moves between sites and conformers are taken to be faster than the step. One calculator jumped between all these structures, which is the likely cause of any warning on its trajectory's energy.", "known_errors": ["Against 15 barriers of small molecules on Ru, Rh, Ir and NiAl, derived from measurements (three are those of functionals that match molecular beams, one of them RPBE), the mean absolute error was 0.41 eV (46% of the mean size) in rev-vdW-DF2, 0.50 (55%) in r²SCAN+rVV10, 0.35 (39%) in optB88-vdW and 0.16 (18%) in RPBE. On average rev-vdW-DF2 put the 7 from the gas 0.56 eV (77%) too low, the 5 splittings on the surface 0.29 eV (31%) too low and the 3 recombinations 0.28 eV (22%) too high. In rev-vdW-DF2, 29 differences between them of over 0.2 eV (0.87 on average) were 58% off, and 86% had the right sign. So rev-vdW-DF2 missed our pass mark (0.2 eV and 25%, with differences under 50% off and 85% right in sign). RPBE met it. Trends between faces are barely tested. No measured case had a halogen, a precursor or a large ligand, or was on Mo or a silicide.", "A random 162 steps were searched again on PET-MAD alone, about three times as hard and from another seed. In rev-vdW-DF2 its top was over 0.1 eV lower (about 14% of a typical barrier) in 24, and that much higher in 11. Only 10 of the lower ones were converged saddles that lead to the products, and those were at most 0.5 eV lower.", "As a test of the program alone, VASP made r²SCAN+rVV10 single points on the same structures for 1099 steps of smaller fragments without spin. Its barriers differed from our DFT code's by a mean 0.004 eV (0.6% of their mean size), and by at most 0.03."], "outcome": "On the lowest proposed path DFT found no saddle, and its start relaxed straight to the products. The top is no stationary point: DFT relaxed it with its reacting coordinates held where PET-MAD's path was highest, and with springs on any other bond within the adsorbate that was about to part. Its distances from the slab were held too, as a first relaxation slid away from that point or was otherwise unsound.", "rates": {"about": "By transition-state theory, at kT/h over the highest in free energy of the top and the two sides, with no tunnelling, diffusion or count of equivalent paths. Where two fragments meet, a constant is per site, and is to be multiplied by both coverages. The adsorbate's atoms vibrate harmonically on a rigid slab, with imaginary modes and those under 50 cm⁻¹ raised to that, which understates the entropy of what is loosely bound.", "°C": [200, 300, 400], "backward": {"rev-vdW-DF2_zero_point_change_to_the_top_eV": -0.02, "rev-vdW-DF2_prefactor_over_the_top_at_300_°C_per_s": "2.7e+12", "log10_rate_constant_per_s": {"rev-vdW-DF2": [-1.8, 0.7, 2.5], "r²SCAN+rVV10": [-3.4, -0.6, 1.4], "optB88-vdW": [-1.8, 0.7, 2.5], "RPBE": [-1.7, 0.8, 2.5], "range": [1.7, 1.4, 1.1], "range_without_RPBE": [1.6, 1.3, 1.1]}}}, "in_rev-vdW-DF2": {"apart": {"BBr*": "B to 4 Mo; Br to 1 Mo", "Br*": "Br to 3 Mo"}, "along_the_path": {"top": {"eV_against_the_top_on_the_structures_mesh": 0.0, "parting_B2–Br3_Å": 2.11, "bonded": "Br to 1 Mo (×2); B to 3 Mo"}, "after": {"eV_against_the_top_on_the_structures_mesh": -1.36, "parting_B2–Br3_Å": 3.43, "bonded": "B to 4 Mo; Br to 3 Mo"}}, "at_the_top": {"bonds_to_the_slab_Å": {"Br1–Mo(s)": [2.69], "B2–Mo(s)": [2.23, 2.29, 2.31], "Br3–Mo(s)": [2.65]}, "own_bonds_Å": {"Br1–B2": 2.1, "B2–Br3": 2.11}, "bader_charge_e": -0.85, "bader_charges_e": {"Br1": -0.45, "B2": 0.02, "Br3": -0.42}, "work_function_eV": {"clean": 4.84, "with_it": 4.67}, "d_band_centre_of_the_bonded_atoms_when_clean_eV": -0.21, "largest_move_of_a_slab_atom_Å": 0.1, "wavenumbers_cm-1": "18i 23 50 113 125 153 218 466 500", "structure_Å": "Br1 0.00 0.00 2.75; B2 0.08 1.72 1.56; Br3 1.16 3.21 2.59; Mo(s) -0.35 0.00 0.09; Mo(s) 1.57 2.59 0.05; Mo(s) -1.30 2.56 0.03"}}, "notes": ["BBr2* has no energy, as it relaxed to B* + 2 Br*."], "run_times": ["a search for a fragment's poses with the learned potential PET-MAD (67 atoms): 293 s on 16 vCPUs (AMD EPYC).", "a search for a step's saddles with the learned potential PET-MAD (67 atoms): 574 s on 16 vCPUs (Intel Xeon).", "rev-vdW-DF2 search for a saddle and its ends in our DFT code, with the learned potential PET-MAD choosing the steps, 2 runs (67 atoms): 423 to 2,060 s each on 16 vCPUs (AMD EPYC, Intel Xeon).", "rev-vdW-DF2 relaxation of a slab in our DFT code (64 atoms): 29 s on 16 vCPUs (AMD EPYC).", "rev-vdW-DF2 single point on a slab in our DFT code, with a search for lower electronic states, 3 runs (64 to 67 atoms): 19 to 242 s each on 16 vCPUs (AMD EPYC).", "r²SCAN+rVV10 single point on a slab in our DFT code, with a search for lower electronic states, 2 runs (64 to 67 atoms): 123 to 336 s each on 16 vCPUs (AMD EPYC, Intel Xeon).", "optB88-vdW single point on a slab in our DFT code, with a search for lower electronic states, 2 runs (64 to 67 atoms): 37 to 73 s each on 16 vCPUs (AMD EPYC, Intel Xeon).", "RPBE single point on a slab in our DFT code, with a search for lower electronic states, 2 runs (64 to 67 atoms): 32 to 148 s each on 16 vCPUs (AMD EPYC, Intel Xeon).", "searches for saddles and their ends with a learned potential, and not DFT (67 atoms): 6 s on one shared H100.", "rev-vdW-DF2 relaxation of a held top in our DFT code, with the learned potential PET-MAD choosing the steps (67 atoms): 85 s on 16 vCPUs (Intel Xeon).", "rev-vdW-DF2 force constants of an adsorbate by finite differences in our DFT code (67 atoms): 318 s on 16 vCPUs (Intel Xeon)."]}